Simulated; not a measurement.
{"formula": "LaY2ScSb4", "space_group": "P2/m", "property": "orbital make-up of the electronic states", "method": {"name": "r²SCAN+rVV10, with Löwdin's projections of the states", "program": "our DFT code", "known_error": "In our tests on 61 crystals, our DFT code and VASP agreed within 0.05 eV on a centre and 1 point on a share nine times in ten, but another choice of orbitals often changes a share by 10 to 60% of itself, and typically moves a centre by 0.1 eV, or by 0.3 for an early metal's d and 0.7 for a metal's p."}, "notes": ["Our DFT code projects the states on free atoms' orbitals, made orthogonal by Löwdin's method, and our own script averages over energy, so counts and shares are approximate.", "A shell's centre is the mean energy of the middle 80% of its filled states, over all its element's atoms, and its marks are the means around their 10% and 90% points. Its count includes its share of the bonds, so a formally empty shell has one too.", "Energies are from the Fermi level, and states are counted down to −12 eV, or −17 for La 5d, Y 4d, Sc 3d, Sb 5s and Sb 5p. A shell may have gaps between its marks, so its centre is a mean and needn't be a level. Weight in a distant band can pull a mark far out, and the centre too.", "Densities of states are of both spins, and are converged to about 5%, except beside narrow peaks and in dips. Those at the Fermi level are averaged over about 0.1 eV, so beside a steep edge they take in its tail.", "The rest of the states lies in shells that aren't named, such as most elements' outer s, or in no orbital, as between the atoms. Most metals' empty p shells aren't projected on, so their neighbours' counts and shares take in part of that weight.", "The d shells of La, Y and Sc are wide enough to take in part of the neighbours' states, so their weight in the filled states and at the Fermi level can be too high.", "The f shell of La is empty in the free atom, so its count is mixed in from other states, and its weight in the filled states and at the Fermi level depends much on the projection.", "These states are calculated without spin–orbit coupling, which would split Sb 5p."], "structure": {"cell": {"a": 7.586, "b": 4.39, "c": 7.602, "beta": 109.47}, "sites": [["La", "1a", 0, 0, 0], ["Y", "1f", 0, 0.5, 0.5], ["Y", "1g", 0.5, 0, 0.5], ["Sc", "1e", 0.5, 0.5, 0], ["Sb", "2m", 0.2641, 0, 0.7551], ["Sb", "2n", 0.2639, 0.5, 0.2544]], "relaxed_in": "r²SCAN+rVV10", "starting_structure": "a calculated one from the Alexandria database"}, "values": {"filled_shells": {"La 5d": {"electrons_per_atom": 2.1, "centre_eV": null, "lower_mark_eV": null, "upper_mark_eV": -1.1}, "La 4f": {"electrons_per_atom": 0.2, "centre_eV": -1.46, "lower_mark_eV": -4.3, "upper_mark_eV": -0.5}, "Y 4d": {"electrons_per_atom": 2.0, "centre_eV": null, "lower_mark_eV": null, "upper_mark_eV": -1.0}, "Sc 3d": {"electrons_per_atom": 1.7, "centre_eV": -1.9, "lower_mark_eV": null, "upper_mark_eV": -1.0}, "Sb 5s": {"electrons_per_atom": 1.5, "centre_eV": -8.96, "lower_mark_eV": -9.5, "upper_mark_eV": -8.2}, "Sb 5p": {"electrons_per_atom": 3.9, "centre_eV": -2.14, "lower_mark_eV": -3.5, "upper_mark_eV": -1.0}}, "states_at_the_fermi_level_per_eV_per_atom": 0.11, "mean_states_per_eV_per_atom_in_ranges_from_the_fermi_level": {"−1.5 to 0 eV": 0.49, "−0.3 to 0 eV": 0.097, "0 to 0.3 eV": 0.13, "0 to 1.5 eV": 0.39}, "shares_at_the_fermi_level_percent": {"Sb 5p": 37, "Y 4d": 27, "La 5d": 15, "Sc 3d": 15, "La 4f": 3, "the rest": 3}, "states_at_the_fermi_level_per_eV_per_atom_of_its_element": {"La 5d": 0.14, "La 4f": 0.031, "Y 4d": 0.12, "Sc 3d": 0.14, "Sb 5s": 0.0, "Sb 5p": 0.084}}, "ground_state": {"method": "r²SCAN+rVV10", "program": "our DFT code", "energy_above_hull_meV_per_atom": 45, "magnetic_order": "none"}, "notes_on_the_results": {"notes": ["Part of La 5d lies far down, among the s bands, which pull its lower mark down to −8.0 eV, and can pull its centre too, which comes out at −2.62 eV, so neither is given as a value.", "Part of Y 4d lies far down, among the s bands, which pull its lower mark down to −7.6 eV, and can pull its centre too, which comes out at −2.42 eV, so neither is given as a value.", "Part of Sc 3d lies far down, among the s bands, which pull its lower mark down to −5.4 eV, so that isn't given as a value.", "Within 1.5 eV of the Fermi level the density of states, per eV and atom and averaged over about 0.1 eV, is highest (1.31) at the lower end of that range. Within 1.5 eV of the Fermi level it is lowest (0.093) at −0.10 eV."]}, "run_times": {"this_property": ["Our DFT code, r²SCAN+rVV10 single point with density of states (8 atoms, 200 k-points, 1,215-point k-mesh for the density of states): 39 s on 16 vCPUs (AMD EPYC)."]}}